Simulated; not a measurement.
{"formula": "NiPdZnGa", "space_group": "P4mm", "property": "Bader charges", "method": {"name": "r²SCAN, with Bader's analysis of the density", "program": "our DFT code", "known_error": "In our tests on over 100 crystals, our DFT code's and VASP's mean charges of an element differed by 0.01 e in the median, and by about 0.3 e at most, in perchlorates, where our DFT code's match a calculation with all the electrons."}, "notes": ["A Bader charge is not an oxidation state: in a salt it's usually smaller, and in an alloy it also counts how the atoms share the space.", "Our own script averages the atoms' charges, and gives any maximum of the density on a bond between two like atoms of a non-metal or metalloid to those atoms.", "Electrons between the atoms, as in an electride, count as an atom's unless the density has a maximum there."], "structure": {"cell": {"a": 2.938, "c": 6.012}, "sites": [["Ni", "1a", 0, 0, 0], ["Pd", "1a", 0, 0, 0.4879], ["Zn", "1b", 0.5, 0.5, 0.7627], ["Ga", "1b", 0.5, 0.5, 0.2201]], "relaxed_in": "r²SCAN", "starting_structure": "a calculated one from the Alexandria database"}, "values": {"mean_charges_e": {"Ni": -0.3, "Pd": -0.52, "Zn": 0.35, "Ga": 0.47}, "mean_basin_volumes_Å3": {"Ni": 12.3, "Pd": 16.4, "Zn": 11.5, "Ga": 11.6}}, "ground_state": {"method": "r²SCAN", "program": "our DFT code", "energy_above_hull_meV_per_atom": 56, "magnetic_order": "none"}, "run_times": {"this_property": ["Our DFT code, r²SCAN single point with Bader charges (4 atoms, 3,872 k-points): 30 s on 4 vCPUs (AMD EPYC)."]}}